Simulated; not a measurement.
{"formula": "K3FeS3", "space_group": "P2_1/c", "property": "magnetic ordering temperature, exchange couplings and magnons", "method": {"name": "r²SCAN linear response, with a classical Monte Carlo", "program": "The DFT code and UppASD 6.0.2"}, "notes": ["The spins are turned slightly, with all the electrons free to relax, and the energy is mapped on E = −Σ J e·e over pairs of unit vectors, so a positive J favours parallel spins.", "The magnons are from linear spin-wave theory without anisotropy.", "The Curie–Weiss temperature is much rougher than an ordering temperature, and can have the wrong sign where couplings compete.", "A coupling's neighbours are the number of such pairs that an atom of its first site has, on average.", "With the same couplings, quantum spins S would have mean-field and Curie–Weiss temperatures (S + 1)/S times as large as these classical ones.", "An element's sites are numbered as they come in the structure.", "The remaining notes are on the crystal's structure and ground state.", "Without a U, the gap in r²SCAN+rVV10 of a compound with moments on an open d shell can be several times too narrow.", "r²SCAN+rVV10 can choose the wrong magnetic order, or give one to a crystal that really has none."], "caution": "Some of these results are doubtful; see the notes after them.", "values": {"neel_temperature_K": null, "mean_field_temperature_K": 636, "curie_weiss_temperature_K": -659, "model_keeps_the_order": true, "magnon_bandwidth_meV": 25, "fastest_magnon_speed_km_per_s": 15, "slowest_magnon_speed_km_per_s": 3.6, "mean_spins_with_what_they_induce_μB": {"Fe": 4.7}, "chief_couplings": [{"pair": "Fe–Fe", "distance_Å": 2.94, "neighbours": 1, "spins": "opposed", "J_meV": -158.2}, {"pair": "Fe–Fe", "distance_Å": 6.69, "neighbours": 2, "spins": "parallel", "J_meV": -1.1}, {"pair": "Fe–Fe", "distance_Å": 7.64, "neighbours": 1, "spins": "opposed", "J_meV": -2.8}, {"pair": "Fe–Fe", "distance_Å": 8.44, "neighbours": 2, "spins": "opposed", "J_meV": -1.3}]}, "structure": {"cell": {"a": 7.672, "b": 12.327, "c": 9.96, "beta": 127.49}, "sites": [["K", "4e", 0.1132, 0.133, 0.479], ["K", "4e", 0.1463, 0.0763, 0.8925], ["K", "4e", 0.3747, 0.6871, 0.5793], ["Fe", "4e", 0.4385, 0.0565, 0.3465], ["S", "4e", 0.1447, 0.1671, 0.1891], ["S", "4e", 0.352, 0.6132, 0.8776], ["S", "4e", 0.374, 0.5496, 0.2589]], "relaxed_in": "r²SCAN+rVV10", "starting_structure": "a calculated one from the Materials Project"}, "ground_state": {"method": "r²SCAN+rVV10", "program": "dft", "energy_above_hull_meV_per_atom": 0, "magnetic_order": "antiferromagnetic"}, "notes_on_the_results": {"notes": ["In this calculation it is an insulator. The moments on S1 (0.27 μB) and S3 (0.29 μB) count as induced, and not as spins. Induced moments are by Hirshfeld's partitioning.", "All of one atom's couplings add up to: Fe +164 meV. In such a sum each counts as positive where it favours this order. The model fades them out between 7 and 14 Å, and each sum is of the faded ones, though the chief couplings are given whole. In the model, parallel spins lie 167 meV per spin above this order, with the structure held.", "In the model this order is stable against every small turn, so no spiral, canting or other order lies lower.", "In a classical Monte Carlo (UppASD) it orders at 32 K, against 636 K in mean field. Many other orders have almost the same energy, and the order in which the simulated sample began may only be frozen in, so the Monte Carlo's figure is an upper bound.", "The response is on a k-mesh of 16 points, with a smearing of 0.05 eV.", "For Cr, Mn, Fe and Ni, r²SCAN's couplings are usually too strong (judging by Alaei et al., arXiv:2504.15764). Classical spins order too low, which partly hides that in the temperature."]}, "run_times": {"this_property": ["r²SCAN single point (56 atoms, 12 k-points, spin-polarised, light settings): 17 s on 16 vCPUs (AMD EPYC).", "r²SCAN single point with exchange couplings (56 atoms, 16 k-points, spin-polarised): 6.4 min on 16 vCPUs (Intel Xeon).", "UppASD, classical Heisenberg Monte Carlo temperature scan with the model's ground state and spin waves (8 spins and 228 couplings per cell, supercells of some thousands of spins): 3.0 min on 2 vCPUs (AMD EPYC).", "Together these used 1.9 vCPU-hours."]}}